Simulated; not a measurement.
{"material": "amorphous La₀.₇Zn₀.₃O₁.₃₅ on 4H-SiC", "family": "amorphous insulators on GaN and silicon carbide", "design": {"channel": "4H-SiC", "host": "La", "guest": "Zn", "share": 0.3, "nitrogen": 0}, "what": "one periodic stack of amorphous La₀.₇Zn₀.₃O₁.₃₅ and 4H-SiC(0001), with two interfaces", "formula": "La28Zn12C120H24O66Si120", "method": "Quenched from the melt with the learned potential PET-MAD, and partly relaxed in r²SCAN with the channel's inner planes held. The barriers use this stack's line-up, HSE06 edges for the channel, and dielectric-dependent PBE0 edges for the vibrating glass. The channel is two mirrored halves, whose backs are capped with hydrogen and face each other across a gap.", "check_against_measurements": {"summary": "Barriers for holes were compared with 18 photoemission values from three groups, mostly of simple oxides on GaN. A change of insulator within one group's values was 0.63 eV off, against 1.03 eV for predicting no change, but among the metal oxides alone it was hardly better than predicting no change. Barriers for electrons failed the same check (1.6 eV off, no better than no change), and oxynitrides, the interface's own dipole and the other properties are unchecked.", "properties": {"barrier for holes": {"bar": "missed, with an error in a change of 0.63 eV, where 0.5 was allowed and predicting no change gives 1.03", "least_change_taken_as_resolved": "0.65 eV"}}, "failed": {"barrier for electrons": "an error in a change of 1.63 eV, against a bar of 0.50 and 1.60 for predicting no change"}}, "known_limit": "Against 12 measured cases on GaN and SiC, ten of this method's conduction edges were within about 0.8 eV, as often high as low. MgO's was about 3 eV too low, and that of an oxide of Al and Ti 1.5 eV too high. So a change in the barrier for electrons between insulators was no better than predicting none.", "caveats": ["By our own rule, a cell is partly crystallised if its cations' strongest Bragg peak is over half a perfect crystal's. Glassy ones have 0.15 to 0.4 of it, and some lie between.", "The hybrid's gaps of these glasses can miss those of real films by about 2 eV either way. Silica's is 9.9 eV against a measured 8.9 (Afanas'ev and Stesmans, 2000), and MgO's barriers on GaN are 2.3 eV for holes and 0.1 for electrons, against a measured 1.2 and 2.8 (Supardan and colleagues, 2019)."], "quench_ps": 13.8, "partly_crystallised": false, "strongest_bragg_peak_of_the_cations": 0.318, "barriers_ev": {"electrons": 0.45, "holes": 1.25}, "r2scan_gap_at_one_k_point_ev": 1.125, "largest_force_left_ev_angstrom": 0.062, "structure_from_learned_potential": {"lattice_angstrom": [[9.228, 5.328, 0.0], [-9.228, 5.328, 0.0], [0.0, 0.0, 46.63]], "sites_fractional": [["Si", 0.9967, 0.4989, 0.5893], ["Si", 0.1634, 0.8325, 0.5879], ["Si", 0.9987, 0.0041, 0.5878], ["Si", 0.1654, 0.3339, 0.5892], ["Si", 0.3309, 0.6655, 0.588], ["Si", 0.3311, 0.1684, 0.589], ["Si", 0.499, 0.5018, 0.5888], ["Si", 0.6668, 0.8348, 0.5831], ["Si", 0.4984, 0.0007, 0.5871], ["Si", 0.6644, 0.335, 0.5867], ["Si", 0.8334, 0.672, 0.5887], ["Si", 0.8285, 0.1657, 0.5859], ["C", 0.1644, 0.6661, 0.5747], ["C", 0.3314, 0.0003, 0.5747], ["C", 0.166, 0.1687, 0.5745], ["C", 0.3322, 0.5003, 0.5747], ["C", 0.4973, 0.8339, 0.5738], ["C", 0.4974, 0.3349, 0.5745], ["C", 0.6656, 0.666, 0.5738], ["C", 0.833, 0.0017, 0.5728], ["C", 0.6629, 0.167, 0.5732], ["C", 0.8324, 0.5033, 0.5748], ["C", 0.999, 0.8361, 0.5745], ["C", 0.9982, 0.3332, 0.5746], ["Si", 0.166, 0.6662, 0.5341], ["Si", 0.3328, 0.0002, 0.534], ["Si", 0.1668, 0.1673, 0.5341], ["Si", 0.3328, 0.4995, 0.5342], ["Si", 0.4994, 0.8332, 0.5333], ["Si", 0.4991, 0.3336, 0.534], ["Si", 0.6665, 0.6661, 0.5334], ["Si", 0.8336, 0.0002, 0.5328], ["Si", 0.6658, 0.1668, 0.5332], ["Si", 0.8336, 0.501, 0.5342], ["Si", 1.0, 0.8337, 0.534], ["Si", 0.0002, 0.3338, 0.5341], ["C", 0.1667, 0.5, 0.5203], ["C", 0.3333, 0.8333, 0.5203], ["C", 0.1667, 1.0, 0.5203], ["C", 0.3333, 0.3333, 0.5203], ["C", 0.5, 0.6667, 0.5203], ["C", 0.5, 0.1667, 0.5203], ["C", 0.6667, 0.5, 0.5203], ["C", 0.8333, 0.8333, 0.5203], ["C", 0.6667, 1.0, 0.5203], ["C", 0.8333, 0.3333, 0.5203], ["C", 0.0, 0.6667, 0.5203], ["C", 0.0, 0.1667, 0.5203], ["Si", 0.1667, 0.5, 0.4797], ["Si", 0.3333, 0.8333, 0.4797], ["Si", 0.1667, 1.0, 0.4797], ["Si", 0.3333, 0.3333, 0.4797], ["Si", 0.5, 0.6667, 0.4797], ["Si", 0.5, 0.1667, 0.4797], ["Si", 0.6667, 0.5, 0.4797], ["Si", 0.8333, 0.8333, 0.4797], ["Si", 0.6667, 1.0, 0.4797], ["Si", 0.8333, 0.3333, 0.4797], ["Si", 0.0, 0.6667, 0.4797], ["Si", 0.0, 0.1667, 0.4797], ["C", 0.1667, 0.6667, 0.4662], ["C", 0.3333, 0.0, 0.4662], ["C", 0.1667, 0.1667, 0.4662], ["C", 0.3333, 0.5, 0.4662], ["C", 0.5, 0.8333, 0.4662], ["C", 0.5, 0.3333, 0.4662], ["C", 0.6667, 0.6667, 0.4662], ["C", 0.8333, 0.0, 0.4662], ["C", 0.6667, 0.1667, 0.4662], ["C", 0.8333, 0.5, 0.4662], ["C", 0.0, 0.8333, 0.4662], ["C", 0.0, 0.3333, 0.4662], ["Si", 0.1667, 0.6667, 0.4257], ["Si", 0.3333, 0.0, 0.4257], ["Si", 0.1667, 0.1667, 0.4257], ["Si", 0.3333, 0.5, 0.4257], ["Si", 0.5, 0.8333, 0.4257], ["Si", 0.5, 0.3333, 0.4257], ["Si", 0.6667, 0.6667, 0.4257], ["Si", 0.8333, 0.0, 0.4257], ["Si", 0.6667, 0.1667, 0.4257], ["Si", 0.8333, 0.5, 0.4257], ["Si", 0.0, 0.8333, 0.4257], ["Si", 0.0, 0.3333, 0.4257], ["C", 1.0, 0.5, 0.4123], ["C", 0.1667, 0.8333, 0.4123], ["C", 0.0, 0.0, 0.4123], ["C", 0.1667, 0.3333, 0.4123], ["C", 0.3333, 0.6667, 0.4123], ["C", 0.3333, 0.1667, 0.4123], ["C", 0.5, 0.5, 0.4123], ["C", 0.6667, 0.8333, 0.4123], ["C", 0.5, 1.0, 0.4123], ["C", 0.6667, 0.3333, 0.4123], ["C", 0.8333, 0.6667, 0.4123], ["C", 0.8333, 0.1667, 0.4123], ["Si", 1.0, 0.5, 0.3717], ["Si", 0.1667, 0.8333, 0.3717], ["Si", 0.0, 0.0, 0.3717], ["Si", 0.1667, 0.3333, 0.3717], ["Si", 0.3333, 0.6667, 0.3717], ["Si", 0.3333, 0.1667, 0.3717], ["Si", 0.5, 0.5, 0.3717], ["Si", 0.6667, 0.8333, 0.3717], ["Si", 0.5, 1.0, 0.3717], ["Si", 0.6667, 0.3333, 0.3717], ["Si", 0.8333, 0.6667, 0.3717], ["Si", 0.8333, 0.1667, 0.3717], ["C", 0.1667, 0.6667, 0.3582], ["C", 0.3333, 0.0, 0.3582], ["C", 0.1667, 0.1667, 0.3582], ["C", 0.3333, 0.5, 0.3582], ["C", 0.5, 0.8333, 0.3582], ["C", 0.5, 0.3333, 0.3582], ["C", 0.6667, 0.6667, 0.3582], ["C", 0.8333, 0.0, 0.3582], ["C", 0.6667, 0.1667, 0.3582], ["C", 0.8333, 0.5, 0.3582], ["C", 0.0, 0.8333, 0.3582], ["C", 0.0, 0.3333, 0.3582], ["H", 0.1667, 0.6667, 0.3352], ["H", 0.3333, 0.0, 0.3352], ["H", 0.1667, 0.1667, 0.3352], ["H", 0.3333, 0.5, 0.3352], ["H", 0.5, 0.8333, 0.3352], ["H", 0.5, 0.3333, 0.3352], ["H", 0.6667, 0.6667, 0.3352], ["H", 0.8333, 0.0, 0.3352], ["H", 0.6667, 0.1667, 0.3352], ["H", 0.8333, 0.5, 0.3352], ["H", 0.0, 0.8333, 0.3352], ["H", 0.0, 0.3333, 0.3352], ["Si", 0.0038, 0.498, 0.9992], ["Si", 0.1659, 0.8299, 0.9992], ["Si", 0.0038, 0.0021, 0.9974], ["Si", 0.1717, 0.3371, 1.0], ["Si", 0.3313, 0.6666, 0.0065], ["Si", 0.3371, 0.1707, 0.9988], ["Si", 0.5035, 0.5079, 0.9997], ["Si", 0.6661, 0.8352, 0.9996], ["Si", 0.4956, 0.9984, 0.9989], ["Si", 0.6702, 0.3364, 0.9968], ["Si", 0.836, 0.6677, 0.9999], ["Si", 0.8367, 0.1673, 0.9982], ["C", 0.1637, 0.6657, 0.0149], ["C", 0.3319, 0.0004, 0.0129], ["C", 0.1688, 0.168, 0.0126], ["C", 0.336, 0.5008, 0.0151], ["C", 0.5013, 0.8363, 0.0142], ["C", 0.5043, 0.3384, 0.012], ["C", 0.6697, 0.6707, 0.0135], ["C", 0.8354, 0.0005, 0.0122], ["C", 0.6668, 0.167, 0.0114], ["C", 0.8357, 0.4994, 0.0126], ["C", 0.0021, 0.8355, 0.0128], ["C", 0.0019, 0.3323, 0.0133], ["Si", 0.1657, 0.6664, 0.0548], ["Si", 0.333, 0.0003, 0.0535], ["Si", 0.1666, 0.1663, 0.0534], ["Si", 0.3337, 0.4997, 0.055], ["Si", 0.5005, 0.8342, 0.0546], ["Si", 0.5012, 0.3343, 0.0532], ["Si", 0.6674, 0.6674, 0.0539], ["Si", 0.8341, 0.0002, 0.0532], ["Si", 0.6667, 0.1671, 0.0529], ["Si", 0.8333, 0.4993, 0.0533], ["Si", 0.0005, 0.8343, 0.0534], ["Si", 0.9998, 0.3327, 0.0537], ["C", 0.1667, 0.5, 0.0674], ["C", 0.3333, 0.8333, 0.0674], ["C", 0.1667, 1.0, 0.0674], ["C", 0.3333, 0.3333, 0.0674], ["C", 0.5, 0.6667, 0.0674], ["C", 0.5, 0.1667, 0.0674], ["C", 0.6667, 0.5, 0.0674], ["C", 0.8333, 0.8333, 0.0674], ["C", 0.6667, 1.0, 0.0674], ["C", 0.8333, 0.3333, 0.0674], ["C", 0.0, 0.6667, 0.0674], ["C", 0.0, 0.1667, 0.0674], ["Si", 0.1667, 0.5, 0.108], ["Si", 0.3333, 0.8333, 0.108], ["Si", 0.1667, 1.0, 0.108], ["Si", 0.3333, 0.3333, 0.108], ["Si", 0.5, 0.6667, 0.108], ["Si", 0.5, 0.1667, 0.108], ["Si", 0.6667, 0.5, 0.108], ["Si", 0.8333, 0.8333, 0.108], ["Si", 0.6667, 1.0, 0.108], ["Si", 0.8333, 0.3333, 0.108], ["Si", 0.0, 0.6667, 0.108], ["Si", 0.0, 0.1667, 0.108], ["C", 0.1667, 0.6667, 0.1215], ["C", 0.3333, 0.0, 0.1215], ["C", 0.1667, 0.1667, 0.1215], ["C", 0.3333, 0.5, 0.1215], ["C", 0.5, 0.8333, 0.1215], ["C", 0.5, 0.3333, 0.1215], ["C", 0.6667, 0.6667, 0.1215], ["C", 0.8333, 0.0, 0.1215], ["C", 0.6667, 0.1667, 0.1215], ["C", 0.8333, 0.5, 0.1215], ["C", 0.0, 0.8333, 0.1215], ["C", 0.0, 0.3333, 0.1215], ["Si", 0.1667, 0.6667, 0.162], ["Si", 0.3333, 0.0, 0.162], ["Si", 0.1667, 0.1667, 0.162], ["Si", 0.3333, 0.5, 0.162], ["Si", 0.5, 0.8333, 0.162], ["Si", 0.5, 0.3333, 0.162], ["Si", 0.6667, 0.6667, 0.162], ["Si", 0.8333, 0.0, 0.162], ["Si", 0.6667, 0.1667, 0.162], ["Si", 0.8333, 0.5, 0.162], ["Si", 0.0, 0.8333, 0.162], ["Si", 0.0, 0.3333, 0.162], ["C", 1.0, 0.5, 0.1754], ["C", 0.1667, 0.8333, 0.1754], ["C", 0.0, 0.0, 0.1754], ["C", 0.1667, 0.3333, 0.1754], ["C", 0.3333, 0.6667, 0.1754], ["C", 0.3333, 0.1667, 0.1754], ["C", 0.5, 0.5, 0.1754], ["C", 0.6667, 0.8333, 0.1754], ["C", 0.5, 1.0, 0.1754], ["C", 0.6667, 0.3333, 0.1754], ["C", 0.8333, 0.6667, 0.1754], ["C", 0.8333, 0.1667, 0.1754], ["Si", 1.0, 0.5, 0.216], ["Si", 0.1667, 0.8333, 0.216], ["Si", 0.0, 0.0, 0.216], ["Si", 0.1667, 0.3333, 0.216], ["Si", 0.3333, 0.6667, 0.216], ["Si", 0.3333, 0.1667, 0.216], ["Si", 0.5, 0.5, 0.216], ["Si", 0.6667, 0.8333, 0.216], ["Si", 0.5, 1.0, 0.216], ["Si", 0.6667, 0.3333, 0.216], ["Si", 0.8333, 0.6667, 0.216], ["Si", 0.8333, 0.1667, 0.216], ["C", 0.1667, 0.6667, 0.2295], ["C", 0.3333, 0.0, 0.2295], ["C", 0.1667, 0.1667, 0.2295], ["C", 0.3333, 0.5, 0.2295], ["C", 0.5, 0.8333, 0.2295], ["C", 0.5, 0.3333, 0.2295], ["C", 0.6667, 0.6667, 0.2295], ["C", 0.8333, 0.0, 0.2295], ["C", 0.6667, 0.1667, 0.2295], ["C", 0.8333, 0.5, 0.2295], ["C", 0.0, 0.8333, 0.2295], ["C", 0.0, 0.3333, 0.2295], ["H", 0.1667, 0.6667, 0.2525], ["H", 0.3333, 0.0, 0.2525], ["H", 0.1667, 0.1667, 0.2525], ["H", 0.3333, 0.5, 0.2525], ["H", 0.5, 0.8333, 0.2525], ["H", 0.5, 0.3333, 0.2525], ["H", 0.6667, 0.6667, 0.2525], ["H", 0.8333, 0.0, 0.2525], ["H", 0.6667, 0.1667, 0.2525], ["H", 0.8333, 0.5, 0.2525], ["H", 0.0, 0.8333, 0.2525], ["H", 0.0, 0.3333, 0.2525], ["O", 0.1988, 0.0778, 0.8266], ["O", 0.0194, 0.4998, 0.9647], ["O", 0.4752, 0.4067, 0.8499], ["O", 0.5674, 0.8177, 0.794], ["La", 0.7067, 0.4984, 0.6581], ["La", 0.8122, 0.4323, 0.7932], ["O", 0.6461, 0.8304, 0.9646], ["La", 0.7223, 0.0521, 0.7742], ["O", 0.0439, 0.6245, 0.7962], ["O", 0.7003, 0.5674, 0.9086], ["O", 0.3698, 0.1338, 0.7325], ["La", 0.9673, 0.1989, 0.6577], ["O", 0.1633, 0.809, 0.9648], ["O", 0.8625, 0.157, 0.7302], ["O", 0.6038, 0.7292, 0.862], ["O", 0.8085, 0.1479, 0.6203], ["O", 0.3962, 0.2898, 0.7835], ["O", 0.9205, 0.9669, 0.7849], ["Zn", 0.6559, 0.9048, 0.8841], ["O", 0.6633, 0.3303, 0.6215], ["La", 0.4968, 0.6796, 0.7217], ["La", 0.6369, 0.246, 0.7202], ["O", 0.893, 0.2508, 0.8032], ["O", 0.4049, 0.7433, 0.6814], ["Zn", 0.9395, 0.6395, 0.7225], ["O", 0.8441, 0.1681, 0.9632], ["Zn", 0.554, 0.8346, 0.8342], ["O", 0.6287, 0.2101, 0.771], ["O", 0.5539, 0.9824, 0.7263], ["O", 0.3372, 0.7234, 0.8458], ["La", 0.0485, 0.2476, 0.9285], ["O", 0.3425, 0.433, 0.7171], ["O", 0.1613, 0.8335, 0.6231], ["La", 0.7305, 0.6002, 0.858], ["O", 0.8356, 0.6661, 0.9652], ["O", 0.9968, 0.498, 0.6238], ["O", 0.3099, 0.4828, 0.8083], ["O", 0.1326, 0.1307, 0.6827], ["O", 0.8499, 0.0227, 0.8976], ["La", 0.4639, 0.3702, 0.928], ["Zn", 0.6589, 0.1712, 0.6416], ["Zn", 0.3384, 0.0059, 0.6412], ["O", 0.8844, 0.3303, 0.9059], ["O", 0.8615, 0.4519, 0.7364], ["Zn", 0.419, 0.1257, 0.7779], ["O", 0.3468, 0.1776, 0.964], ["O", 0.4989, 0.5311, 0.9652], ["O", 0.9378, 0.8011, 0.842], ["O", 0.3307, 0.5045, 0.912], ["O", 0.5099, 0.5148, 0.6236], ["O", 0.7379, 0.1969, 0.6783], ["La", 0.2972, 0.8749, 0.7285], ["O", 0.1931, 0.3584, 0.9657], ["O", 0.723, 0.82, 0.7426], ["La", 0.0675, 0.008, 0.8703], ["O", 0.9869, 0.0111, 0.6222], ["Zn", 0.4853, 0.4622, 0.807], ["La", 0.086, 0.3983, 0.7303], ["O", 0.2101, 0.1758, 0.9082], ["La", 0.008, 0.8831, 0.6593], ["La", 0.5789, 0.781, 0.6484], ["O", 0.4806, 0.9801, 0.9641], ["La", 0.9676, 0.9961, 0.7333], ["Zn", 0.3652, 0.8551, 0.8758], ["La", 0.4015, 0.6824, 0.9446], ["La", 0.3396, 0.3901, 0.665], ["O", 0.5275, 0.214, 0.9028], ["O", 0.2826, 0.9723, 0.8773], ["La", 0.1256, 0.231, 0.8047], ["O", 0.5002, 0.9974, 0.6229], ["O", 0.8309, 0.6865, 0.6236], ["La", 0.6534, 0.1313, 0.931], ["O", 0.7348, 0.3712, 0.8418], ["O", 0.6755, 0.34, 0.9612], ["Zn", 0.3095, 0.1292, 0.6928], ["O", 0.167, 0.3339, 0.6239], ["O", 0.6923, 0.5902, 0.7997], ["O", 0.0076, 0.004, 0.9621], ["O", 0.5802, 0.6095, 0.6776], ["La", 0.1659, 0.6423, 0.6585], ["O", 0.8013, 0.9431, 0.6771], ["La", 0.2834, 0.6817, 0.7953], ["La", 0.0646, 0.8568, 0.8003], ["Zn", 0.7164, 0.0248, 0.702], ["La", 0.2352, 0.9843, 0.9305], ["La", 0.3246, 0.4998, 0.8627], ["O", 0.089, 0.2744, 0.8547], ["La", 0.4686, 0.1825, 0.8551], ["O", 0.2682, 0.6468, 0.7432], ["O", 0.0489, 0.8261, 0.7379], ["O", 0.6158, 0.0272, 0.8531], ["Zn", 0.3342, 0.2991, 0.745], ["O", 0.4879, 0.8651, 0.908], ["O", 0.9399, 0.6505, 0.6807], ["La", 0.8538, 0.2428, 0.8574], ["O", 0.3297, 0.1651, 0.6238], ["O", 0.4966, 0.2946, 0.6803], ["O", 0.1168, 0.4232, 0.6813], ["O", 0.0047, 0.8225, 0.9092], ["La", 0.8963, 0.5423, 0.9303], ["O", 0.2518, 0.9313, 0.6781], ["O", 0.3414, 0.6726, 0.6227], ["La", 0.8125, 0.8182, 0.9317], ["O", 0.3134, 0.9204, 0.7807], ["O", 0.1265, 0.2262, 0.7533], ["Zn", 0.7252, 0.7691, 0.7835]]}, "structure_after_r2scan": {"lattice_angstrom": [[9.228, 5.328, 0.0], [-9.228, 5.328, 0.0], [0.0, 0.0, 46.63]], "sites_fractional": [["Si", 0.9964, 0.4972, 0.5896], ["Si", 0.1636, 0.8303, 0.5881], ["Si", 0.0001, 0.0015, 0.5881], ["Si", 0.1647, 0.3312, 0.5895], ["Si", 0.3298, 0.662, 0.588], ["Si", 0.331, 0.1661, 0.5893], ["Si", 0.4964, 0.4977, 0.5889], ["Si", 0.6675, 0.8343, 0.5781], ["Si", 0.499, 0.0004, 0.5874], ["Si", 0.6645, 0.3326, 0.5872], ["Si", 0.834, 0.67, 0.5892], ["Si", 0.8286, 0.1649, 0.5863], ["C", 0.1645, 0.6644, 0.5748], ["C", 0.3316, 0.9986, 0.5749], ["C", 0.1659, 0.1666, 0.5747], ["C", 0.3313, 0.4977, 0.5746], ["C", 0.4981, 0.8325, 0.5742], ["C", 0.4976, 0.3329, 0.5748], ["C", 0.6651, 0.6651, 0.5744], ["C", 0.8343, 0.001, 0.5729], ["C", 0.6634, 0.1657, 0.5733], ["C", 0.8318, 0.5017, 0.5751], ["C", 0.9989, 0.8338, 0.5747], ["C", 0.998, 0.3317, 0.5749], ["Si", 0.1656, 0.6654, 0.5343], ["Si", 0.3329, 0.0004, 0.5342], ["Si", 0.1671, 0.1667, 0.5343], ["Si", 0.332, 0.4983, 0.5343], ["Si", 0.4987, 0.8331, 0.5327], ["Si", 0.4986, 0.3328, 0.5343], ["Si", 0.6664, 0.6652, 0.5329], ["Si", 0.8347, 0.001, 0.5324], ["Si", 0.6658, 0.1671, 0.5334], ["Si", 0.8338, 0.5008, 0.5344], ["Si", 0.0004, 0.8333, 0.5342], ["Si", 0.0, 0.3337, 0.5343], ["C", 0.1667, 0.5, 0.5203], ["C", 0.3333, 0.8333, 0.5203], ["C", 0.1667, 1.0, 0.5203], ["C", 0.3333, 0.3333, 0.5203], ["C", 0.5, 0.6667, 0.5203], ["C", 0.5, 0.1667, 0.5203], ["C", 0.6667, 0.5, 0.5203], ["C", 0.8333, 0.8333, 0.5203], ["C", 0.6667, 1.0, 0.5203], ["C", 0.8333, 0.3333, 0.5203], ["C", 0.0, 0.6667, 0.5203], ["C", 0.0, 0.1667, 0.5203], ["Si", 0.1667, 0.5, 0.4797], ["Si", 0.3333, 0.8333, 0.4797], ["Si", 0.1667, 1.0, 0.4797], ["Si", 0.3333, 0.3333, 0.4797], ["Si", 0.5, 0.6667, 0.4797], ["Si", 0.5, 0.1667, 0.4797], ["Si", 0.6667, 0.5, 0.4797], ["Si", 0.8333, 0.8333, 0.4797], ["Si", 0.6667, 1.0, 0.4797], ["Si", 0.8333, 0.3333, 0.4797], ["Si", 0.0, 0.6667, 0.4797], ["Si", 0.0, 0.1667, 0.4797], ["C", 0.1667, 0.6667, 0.4662], ["C", 0.3333, 0.0, 0.4662], ["C", 0.1667, 0.1667, 0.4662], ["C", 0.3333, 0.5, 0.4662], ["C", 0.5, 0.8333, 0.4662], ["C", 0.5, 0.3333, 0.4662], ["C", 0.6667, 0.6667, 0.4662], ["C", 0.8333, 0.0, 0.4662], ["C", 0.6667, 0.1667, 0.4662], ["C", 0.8333, 0.5, 0.4662], ["C", 0.0, 0.8333, 0.4662], ["C", 0.0, 0.3333, 0.4662], ["Si", 0.1667, 0.6667, 0.4257], ["Si", 0.3333, 0.0, 0.4257], ["Si", 0.1667, 0.1667, 0.4257], ["Si", 0.3333, 0.5, 0.4257], ["Si", 0.5, 0.8333, 0.4257], ["Si", 0.5, 0.3333, 0.4257], ["Si", 0.6667, 0.6667, 0.4257], ["Si", 0.8333, 0.0, 0.4257], ["Si", 0.6667, 0.1667, 0.4257], ["Si", 0.8333, 0.5, 0.4257], ["Si", 0.0, 0.8333, 0.4257], ["Si", 0.0, 0.3333, 0.4257], ["C", 1.0, 0.5, 0.4123], ["C", 0.1667, 0.8333, 0.4123], ["C", 0.0, 0.0, 0.4123], ["C", 0.1667, 0.3333, 0.4123], ["C", 0.3333, 0.6667, 0.4123], ["C", 0.3333, 0.1667, 0.4123], ["C", 0.5, 0.5, 0.4123], ["C", 0.6667, 0.8333, 0.4123], ["C", 0.5, 1.0, 0.4123], ["C", 0.6667, 0.3333, 0.4123], ["C", 0.8333, 0.6667, 0.4123], ["C", 0.8333, 0.1667, 0.4123], ["Si", 1.0, 0.5, 0.3717], ["Si", 0.1667, 0.8333, 0.3717], ["Si", 0.0, 0.0, 0.3717], ["Si", 0.1667, 0.3333, 0.3717], ["Si", 0.3333, 0.6667, 0.3717], ["Si", 0.3333, 0.1667, 0.3717], ["Si", 0.5, 0.5, 0.3717], ["Si", 0.6667, 0.8333, 0.3717], ["Si", 0.5, 1.0, 0.3717], ["Si", 0.6667, 0.3333, 0.3717], ["Si", 0.8333, 0.6667, 0.3717], ["Si", 0.8333, 0.1667, 0.3717], ["C", 0.1667, 0.6667, 0.3582], ["C", 0.3333, 0.0, 0.3582], ["C", 0.1667, 0.1667, 0.3582], ["C", 0.3333, 0.5, 0.3582], ["C", 0.5, 0.8333, 0.3582], ["C", 0.5, 0.3333, 0.3582], ["C", 0.6667, 0.6667, 0.3582], ["C", 0.8333, 0.0, 0.3582], ["C", 0.6667, 0.1667, 0.3582], ["C", 0.8333, 0.5, 0.3582], ["C", 0.0, 0.8333, 0.3582], ["C", 0.0, 0.3333, 0.3582], ["H", 0.1667, 0.6667, 0.3352], ["H", 0.3333, 0.0, 0.3352], ["H", 0.1667, 0.1667, 0.3352], ["H", 0.3333, 0.5, 0.3352], ["H", 0.5, 0.8333, 0.3352], ["H", 0.5, 0.3333, 0.3352], ["H", 0.6667, 0.6667, 0.3352], ["H", 0.8333, 0.0, 0.3352], ["H", 0.6667, 0.1667, 0.3352], ["H", 0.8333, 0.5, 0.3352], ["H", 0.0, 0.8333, 0.3352], ["H", 0.0, 0.3333, 0.3352], ["Si", 0.0037, 0.4965, 0.9994], ["Si", 0.1672, 0.8307, 0.9996], ["Si", 0.0016, 0.0001, 0.9978], ["Si", 0.1688, 0.3348, 0.0001], ["Si", 0.3323, 0.6668, 0.0115], ["Si", 0.3354, 0.1689, 0.999], ["Si", 0.5049, 0.5058, 0.9998], ["Si", 0.6662, 0.8329, 0.9995], ["Si", 0.4951, 0.9996, 0.9992], ["Si", 0.6697, 0.334, 0.997], ["Si", 0.8362, 0.6656, 0.0002], ["Si", 0.8362, 0.1658, 0.9989], ["C", 0.1649, 0.6649, 0.0149], ["C", 0.3319, 0.0004, 0.0133], ["C", 0.1677, 0.1671, 0.0127], ["C", 0.3359, 0.5007, 0.0146], ["C", 0.5005, 0.8351, 0.014], ["C", 0.5034, 0.3365, 0.0121], ["C", 0.6698, 0.6689, 0.0137], ["C", 0.8339, 0.9987, 0.0126], ["C", 0.6668, 0.1658, 0.0119], ["C", 0.8359, 0.4979, 0.0127], ["C", 0.0021, 0.8341, 0.0129], ["C", 0.0012, 0.3315, 0.0137], ["Si", 0.1647, 0.6662, 0.0554], ["Si", 0.3328, 0.0008, 0.0535], ["Si", 0.1659, 0.1658, 0.0532], ["Si", 0.3336, 0.4987, 0.0553], ["Si", 0.5014, 0.835, 0.0551], ["Si", 0.5015, 0.3341, 0.053], ["Si", 0.668, 0.6671, 0.0538], ["Si", 0.834, 0.9995, 0.0532], ["Si", 0.6666, 0.1672, 0.0529], ["Si", 0.8331, 0.4985, 0.0532], ["Si", 0.0006, 0.8344, 0.0533], ["Si", 0.9992, 0.332, 0.0537], ["C", 0.1667, 0.5, 0.0674], ["C", 0.3333, 0.8333, 0.0674], ["C", 0.1667, 1.0, 0.0674], ["C", 0.3333, 0.3333, 0.0674], ["C", 0.5, 0.6667, 0.0674], ["C", 0.5, 0.1667, 0.0674], ["C", 0.6667, 0.5, 0.0674], ["C", 0.8333, 0.8333, 0.0674], ["C", 0.6667, 1.0, 0.0674], ["C", 0.8333, 0.3333, 0.0674], ["C", 0.0, 0.6667, 0.0674], ["C", 0.0, 0.1667, 0.0674], ["Si", 0.1667, 0.5, 0.108], ["Si", 0.3333, 0.8333, 0.108], ["Si", 0.1667, 1.0, 0.108], ["Si", 0.3333, 0.3333, 0.108], ["Si", 0.5, 0.6667, 0.108], ["Si", 0.5, 0.1667, 0.108], ["Si", 0.6667, 0.5, 0.108], ["Si", 0.8333, 0.8333, 0.108], ["Si", 0.6667, 1.0, 0.108], ["Si", 0.8333, 0.3333, 0.108], ["Si", 0.0, 0.6667, 0.108], ["Si", 0.0, 0.1667, 0.108], ["C", 0.1667, 0.6667, 0.1215], ["C", 0.3333, 0.0, 0.1215], ["C", 0.1667, 0.1667, 0.1215], ["C", 0.3333, 0.5, 0.1215], ["C", 0.5, 0.8333, 0.1215], ["C", 0.5, 0.3333, 0.1215], ["C", 0.6667, 0.6667, 0.1215], ["C", 0.8333, 0.0, 0.1215], ["C", 0.6667, 0.1667, 0.1215], ["C", 0.8333, 0.5, 0.1215], ["C", 0.0, 0.8333, 0.1215], ["C", 0.0, 0.3333, 0.1215], ["Si", 0.1667, 0.6667, 0.162], ["Si", 0.3333, 0.0, 0.162], ["Si", 0.1667, 0.1667, 0.162], ["Si", 0.3333, 0.5, 0.162], ["Si", 0.5, 0.8333, 0.162], ["Si", 0.5, 0.3333, 0.162], ["Si", 0.6667, 0.6667, 0.162], ["Si", 0.8333, 0.0, 0.162], ["Si", 0.6667, 0.1667, 0.162], ["Si", 0.8333, 0.5, 0.162], ["Si", 0.0, 0.8333, 0.162], ["Si", 0.0, 0.3333, 0.162], ["C", 1.0, 0.5, 0.1754], ["C", 0.1667, 0.8333, 0.1754], ["C", 0.0, 0.0, 0.1754], ["C", 0.1667, 0.3333, 0.1754], ["C", 0.3333, 0.6667, 0.1754], ["C", 0.3333, 0.1667, 0.1754], ["C", 0.5, 0.5, 0.1754], ["C", 0.6667, 0.8333, 0.1754], ["C", 0.5, 1.0, 0.1754], ["C", 0.6667, 0.3333, 0.1754], ["C", 0.8333, 0.6667, 0.1754], ["C", 0.8333, 0.1667, 0.1754], ["Si", 1.0, 0.5, 0.216], ["Si", 0.1667, 0.8333, 0.216], ["Si", 0.0, 0.0, 0.216], ["Si", 0.1667, 0.3333, 0.216], ["Si", 0.3333, 0.6667, 0.216], ["Si", 0.3333, 0.1667, 0.216], ["Si", 0.5, 0.5, 0.216], ["Si", 0.6667, 0.8333, 0.216], ["Si", 0.5, 1.0, 0.216], ["Si", 0.6667, 0.3333, 0.216], ["Si", 0.8333, 0.6667, 0.216], ["Si", 0.8333, 0.1667, 0.216], ["C", 0.1667, 0.6667, 0.2295], ["C", 0.3333, 0.0, 0.2295], ["C", 0.1667, 0.1667, 0.2295], ["C", 0.3333, 0.5, 0.2295], ["C", 0.5, 0.8333, 0.2295], ["C", 0.5, 0.3333, 0.2295], ["C", 0.6667, 0.6667, 0.2295], ["C", 0.8333, 0.0, 0.2295], ["C", 0.6667, 0.1667, 0.2295], ["C", 0.8333, 0.5, 0.2295], ["C", 0.0, 0.8333, 0.2295], ["C", 0.0, 0.3333, 0.2295], ["H", 0.1667, 0.6667, 0.2525], ["H", 0.3333, 0.0, 0.2525], ["H", 0.1667, 0.1667, 0.2525], ["H", 0.3333, 0.5, 0.2525], ["H", 0.5, 0.8333, 0.2525], ["H", 0.5, 0.3333, 0.2525], ["H", 0.6667, 0.6667, 0.2525], ["H", 0.8333, 0.0, 0.2525], ["H", 0.6667, 0.1667, 0.2525], ["H", 0.8333, 0.5, 0.2525], ["H", 0.0, 0.8333, 0.2525], ["H", 0.0, 0.3333, 0.2525], ["O", 0.1959, 0.0567, 0.8276], ["O", 0.0265, 0.5034, 0.9651], ["O", 0.4698, 0.3882, 0.8512], ["O", 0.5705, 0.7987, 0.7952], ["La", 0.7151, 0.4909, 0.6586], ["La", 0.8115, 0.4103, 0.794], ["O", 0.642, 0.8257, 0.9649], ["La", 0.7197, 0.0296, 0.7742], ["O", 0.0448, 0.6038, 0.7976], ["O", 0.6989, 0.552, 0.9091], ["O", 0.373, 0.1174, 0.7328], ["La", 0.9662, 0.1872, 0.6581], ["O", 0.1693, 0.807, 0.9655], ["O", 0.8642, 0.14, 0.7297], ["O", 0.6059, 0.715, 0.8639], ["O", 0.808, 0.1405, 0.6205], ["O", 0.3928, 0.2673, 0.7845], ["O", 0.9201, 0.9467, 0.7854], ["Zn", 0.6433, 0.8838, 0.8863], ["O", 0.6636, 0.3237, 0.622], ["La", 0.4992, 0.6623, 0.7216], ["La", 0.6406, 0.2297, 0.7206], ["O", 0.8866, 0.2258, 0.8044], ["O", 0.4122, 0.7267, 0.6804], ["Zn", 0.9388, 0.6234, 0.7236], ["O", 0.8452, 0.1675, 0.964], ["Zn", 0.553, 0.8128, 0.8352], ["O", 0.6283, 0.1905, 0.7714], ["O", 0.5554, 0.9624, 0.7269], ["O", 0.3356, 0.7016, 0.8462], ["La", 0.0482, 0.234, 0.9289], ["O", 0.3447, 0.4144, 0.7177], ["O", 0.1613, 0.8298, 0.6233], ["La", 0.727, 0.5802, 0.8581], ["O", 0.8345, 0.6606, 0.9656], ["O", 0.9951, 0.4965, 0.6242], ["O", 0.3047, 0.4598, 0.8092], ["O", 0.1367, 0.1189, 0.6829], ["O", 0.8351, 0.0135, 0.9007], ["La", 0.4666, 0.3618, 0.9284], ["Zn", 0.6593, 0.1634, 0.6419], ["Zn", 0.3385, 0.0004, 0.6411], ["O", 0.8861, 0.3227, 0.9061], ["O", 0.8591, 0.4353, 0.7373], ["Zn", 0.419, 0.1059, 0.7779], ["O", 0.3427, 0.1725, 0.9643], ["O", 0.4973, 0.5259, 0.9653], ["O", 0.9366, 0.7795, 0.8425], ["O", 0.3244, 0.4931, 0.9128], ["O", 0.509, 0.5113, 0.6237], ["O", 0.7385, 0.1803, 0.6785], ["La", 0.2983, 0.859, 0.7289], ["O", 0.1914, 0.3593, 0.966], ["O", 0.7229, 0.8009, 0.7432], ["La", 0.0642, 0.9858, 0.8708], ["O", 0.9848, 0.0048, 0.6225], ["Zn", 0.4809, 0.4397, 0.8076], ["La", 0.0895, 0.3804, 0.7303], ["O", 0.2073, 0.1605, 0.9084], ["La", 0.0101, 0.8745, 0.6593], ["La", 0.5792, 0.7626, 0.648], ["O", 0.4807, 0.983, 0.9646], ["La", 0.9686, 0.9783, 0.7337], ["Zn", 0.3678, 0.8398, 0.8753], ["La", 0.3817, 0.66, 0.9459], ["La", 0.3418, 0.3739, 0.6646], ["O", 0.5151, 0.1902, 0.9046], ["O", 0.2764, 0.9503, 0.8778], ["La", 0.1191, 0.2074, 0.8055], ["O", 0.5004, 0.993, 0.623], ["O", 0.8267, 0.6826, 0.6241], ["La", 0.6571, 0.1194, 0.9314], ["O", 0.7294, 0.3486, 0.8426], ["O", 0.6747, 0.3346, 0.9615], ["Zn", 0.3146, 0.1161, 0.6932], ["O", 0.1661, 0.3294, 0.6243], ["O", 0.6889, 0.5677, 0.8007], ["O", 0.0005, 0.9998, 0.9627], ["O", 0.586, 0.5972, 0.6779], ["La", 0.1692, 0.6334, 0.6583], ["O", 0.8052, 0.9282, 0.6769], ["La", 0.2856, 0.6631, 0.7954], ["La", 0.0651, 0.8357, 0.8006], ["Zn", 0.7159, 0.0054, 0.7019], ["La", 0.2472, 0.9776, 0.9303], ["La", 0.3154, 0.4773, 0.863], ["O", 0.0817, 0.2516, 0.8557], ["La", 0.4615, 0.1626, 0.856], ["O", 0.2689, 0.6301, 0.7431], ["O", 0.0514, 0.8092, 0.7395], ["O", 0.5994, 0.0017, 0.8561], ["Zn", 0.3337, 0.2795, 0.7458], ["O", 0.4729, 0.8399, 0.9104], ["O", 0.9458, 0.642, 0.6815], ["La", 0.8461, 0.2198, 0.8587], ["O", 0.3297, 0.1617, 0.6243], ["O", 0.5021, 0.282, 0.6805], ["O", 0.1191, 0.4129, 0.6813], ["O", 0.0035, 0.8087, 0.9107], ["La", 0.8965, 0.5359, 0.9303], ["O", 0.2554, 0.9181, 0.6781], ["O", 0.3442, 0.6709, 0.6225], ["La", 0.8099, 0.8094, 0.9326], ["O", 0.3144, 0.8999, 0.7812], ["O", 0.126, 0.2067, 0.7539], ["Zn", 0.7268, 0.7482, 0.7842]]}, "definitions": "The barrier for holes is the channel's valence edge less the insulator's, and that for electrons is the insulator's conduction edge less the channel's. By our own rule, the glass's valence edge passes over one filled level for every 20 anions, which in oxides usually puts it 0.2 to 0.7 eV under the highest, and with nitrogen can put it further. Its conduction edge passes over up to as many empty levels that are spread over fewer than ten atoms.", "run_times": ["r²SCAN and HSE06 on the channel's crystal (8 atoms): 8 s on 16 vCPUs (Intel Xeon).", "melt, quench and vibrations of the glass with PET-MAD, 6 runs (101 atoms): 1,737 to 2,288 s each on 4 vCPUs (AMD EPYC).", "r²SCAN relaxation of the glass in the DFT code, 6 runs (101 atoms): 233 to 1,755 s each on 16 vCPUs (AMD EPYC, Intel Xeon).", "levels of the glass in the DFT code, once with HSE06 and twice with dielectric-dependent PBE0, 6 runs (101 atoms): 475 to 883 s each on 16 vCPUs (AMD EPYC, Intel Xeon).", "melt and quench of the insulator on the channel with PET-MAD, 10 runs (274 atoms): 927 to 1,659 s each on 16 vCPUs (AMD EPYC, Intel Xeon).", "r²SCAN relaxation of the stack in the DFT code, 10 runs (370 atoms): 252 to 1,407 s each on 16 vCPUs (AMD EPYC, Intel Xeon)."]}